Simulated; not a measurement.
{"formula": "La2Pd4InAl", "space_group": "P-3m1", "property": "orbital make-up of the electronic states", "method": {"name": "r²SCAN, with Löwdin's projections of the states", "program": "our DFT code", "known_error": "In our tests on 61 crystals, our DFT code and VASP agreed within 0.05 eV on a centre and 1 point on a share nine times in ten, but another choice of orbitals often changes a share by 10 to 60% of itself, and typically moves a centre by 0.1 eV, or by 0.3 for an early metal's d and 0.7 for a metal's p."}, "notes": ["Our DFT code projects the states on free atoms' orbitals, made orthogonal by Löwdin's method, and our own script averages over energy, so counts and shares are approximate.", "A shell's centre is the mean energy of the middle 80% of its filled states, over all its element's atoms, and its marks are the means around their 10% and 90% points. Its count includes its share of the bonds, so a formally empty shell has one too.", "Energies are from the Fermi level, and states are counted down to −12 eV, or −17 for La 5d, In 5s, In 5p and Al 3p. A shell may have gaps between its marks, so its centre is a mean and needn't be a level. Weight in a distant band can pull a mark far out, and the centre too.", "Densities of states are of both spins, and are converged to about 5%, except beside narrow peaks and in dips. Those at the Fermi level are averaged over about 0.1 eV, so beside a steep edge they take in its tail.", "The rest of the states lies in shells that aren't named, such as most elements' outer s, or in no orbital, as between the atoms. Most metals' empty p shells aren't projected on, so their neighbours' counts and shares take in part of that weight.", "The d shell of La is wide enough to take in part of the neighbours' states, so its weight in the filled states and at the Fermi level can be too high.", "The f shell of La is empty in the free atom, so its count is mixed in from other states, and its weight in the filled states and at the Fermi level depends much on the projection.", "These states are calculated without spin–orbit coupling, which would split In 5p."], "values": {"filled_shells": {"La 5d": {"electrons_per_atom": 2.0, "centre_eV": -2.48, "lower_mark_eV": -5.5, "upper_mark_eV": -0.4}, "La 4f": {"electrons_per_atom": 0.2, "centre_eV": -2.37, "lower_mark_eV": -4.3, "upper_mark_eV": -0.3}, "Pd 4d": {"electrons_per_atom": 9.3, "centre_eV": -3.31, "lower_mark_eV": -4.5, "upper_mark_eV": -2.2}, "In 5s": {"electrons_per_atom": 1.2, "centre_eV": -6.14, "lower_mark_eV": -7.4, "upper_mark_eV": -1.7}, "In 5p": {"electrons_per_atom": 2.0, "centre_eV": -2.73, "lower_mark_eV": -4.7, "upper_mark_eV": -0.4}, "Al 3p": {"electrons_per_atom": 2.0, "centre_eV": -2.66, "lower_mark_eV": -4.8, "upper_mark_eV": -0.4}}, "states_at_the_fermi_level_per_eV_per_atom": 0.48, "mean_states_per_eV_per_atom_in_ranges_from_the_fermi_level": {"−1.5 to 0 eV": 0.45, "−0.3 to 0 eV": 0.42, "0 to 0.3 eV": 0.59, "0 to 1.5 eV": 0.63}, "shares_at_the_fermi_level_percent": {"La 5d": 31, "In 5p": 17, "Al 3p": 16, "Pd 4d": 15, "La 4f": 4, "In 5s": 1, "the rest": 16}, "states_at_the_fermi_level_per_eV_per_atom_of_its_element": {"La 5d": 0.59, "La 4f": 0.077, "Pd 4d": 0.15, "In 5s": 0.045, "In 5p": 0.65, "Al 3p": 0.62}}, "structure": {"cell": {"a": 4.542, "c": 9.626}, "sites": [["La", "2d", "1/3", "2/3", 0.2527], ["Pd", "2d", "1/3", "2/3", 0.5645], ["Pd", "2d", "1/3", "2/3", 0.9235], ["In", "1a", 0, 0, 0], ["Al", "1b", 0, 0, 0.5]], "relaxed_in": "r²SCAN", "starting_structure": "a calculated one from the Open Quantum Materials Database"}, "ground_state": {"method": "r²SCAN", "program": "our DFT code", "energy_above_hull_meV_per_atom": 39, "magnetic_order": "none"}, "notes_on_the_results": {"notes": ["Within 1.5 eV of the Fermi level the density of states, per eV and atom and averaged over about 0.1 eV, is highest (0.94) at +0.85 eV. It stays above half of that from −0.03 to +1.13 eV. Within 1.5 eV of the Fermi level it is lowest (0.24) at the upper end of that range."]}, "run_times": {"this_property": ["Our DFT code, r²SCAN single point with density of states (8 atoms, 324 k-points, 2,023-point k-mesh for the density of states): 17 s on 16 vCPUs (AMD EPYC)."]}}